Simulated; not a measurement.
{"formula": "Zr4Cu3Zn", "space_group": "P4/mmm", "property": "orbital make-up of the electronic states", "method": {"name": "r²SCAN, with Löwdin's projections of the states", "program": "our DFT code", "known_error": "In our tests on 61 crystals, our DFT code and VASP agreed within 0.05 eV on a centre and 1 point on a share nine times in ten, but another choice of orbitals often changes a share by 10 to 60% of itself, and typically moves a centre by 0.1 eV, or by 0.3 for an early metal's d and 0.7 for a metal's p."}, "notes": ["Our DFT code projects the states on free atoms' orbitals, made orthogonal by Löwdin's method, and our own script averages over energy, so counts and shares are approximate.", "A shell's centre is the mean energy of the middle 80% of its filled states, over all its element's atoms, and its marks are the means around their 10% and 90% points. Its count includes its share of the bonds, so a formally empty shell has one too.", "In our tests against measurement (in arXiv:1505.05245 and arXiv:2007.11150), r²SCAN put the d states of Zn and Cd 1.6 to 3.2 eV too high.", "Energies are from the Fermi level, and states are counted down to −12 eV, or −17 for Zr 4d and Zn 3d. A shell may have gaps between its marks, so its centre is a mean and needn't be a level. Weight in a distant band can pull a mark far out, and the centre too.", "Densities of states are of both spins, and are converged to about 5%, except beside narrow peaks and in dips. Those at the Fermi level are averaged over about 0.1 eV, so beside a steep edge they take in its tail.", "The rest of the states lies in shells that aren't named, such as most elements' outer s, or in no orbital, as between the atoms. Most metals' empty p shells aren't projected on, so their neighbours' counts and shares take in part of that weight.", "The remaining notes are on the crystal's structure and ground state.", "r²SCAN can give a metal moments that are too large, or that the real one lacks, and can choose the wrong order."], "structure": {"cell": {"a": 4.639, "c": 6.57}, "sites": [["Zr", "4i", 0, 0.5, 0.246], ["Cu", "1a", 0, 0, 0], ["Cu", "1b", 0, 0, 0.5], ["Cu", "1c", 0.5, 0.5, 0], ["Zn", "1d", 0.5, 0.5, 0.5]], "relaxed_in": "r²SCAN", "starting_structure": "a calculated one from the Alexandria database"}, "values": {"filled_shells": {"Zr 4d": {"electrons_per_atom": 3.3, "centre_eV": -2.0, "lower_mark_eV": -4.5, "upper_mark_eV": -0.4}, "Cu 3d": {"electrons_per_atom": 9.6, "centre_eV": -3.37, "lower_mark_eV": -3.9, "upper_mark_eV": -2.5}, "Zn 3d": {"electrons_per_atom": 9.9, "centre_eV": -7.42, "lower_mark_eV": -7.5, "upper_mark_eV": -7.4}}, "states_at_the_fermi_level_per_eV_per_atom": 0.55, "mean_states_per_eV_per_atom_in_ranges_from_the_fermi_level": {"−1.5 to 0 eV": 0.78, "−0.3 to 0 eV": 0.54, "0 to 0.3 eV": 0.89, "0 to 1.5 eV": 0.77}, "shares_at_the_fermi_level_percent": {"Zr 4d": 69, "Cu 3d": 8, "the rest": 23}, "states_at_the_fermi_level_per_eV_per_atom_of_its_element": {"Zr 4d": 0.76, "Cu 3d": 0.11, "Zn 3d": 0.012}}, "ground_state": {"method": "r²SCAN", "program": "our DFT code", "energy_above_hull_meV_per_atom": 53, "magnetic_order": "ferromagnetic"}, "notes_on_the_results": {"notes": ["Within 1.5 eV of the Fermi level the density of states, per eV and atom and averaged over about 0.1 eV, is highest (1.12) at +0.30 eV. It stays above half of that from +0.03 to +0.58 eV. Within 1.5 eV of the Fermi level it is lowest (0.46) at +0.70 eV.", "The remaining notes are on the crystal's structure and ground state.", "The crystal's relaxation began in space group Pmma with 16 atoms in the primitive cell, and ended within 0.03 Å of the higher symmetry of space group P4/mmm."]}, "run_times": {"this_property": ["Our DFT code, r²SCAN single point with density of states (16 atoms, 192 k-points, 980-point k-mesh for the density of states, spin-polarised): 3.0 min on 16 vCPUs (Intel Xeon)."]}}